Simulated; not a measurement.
{"formula": "YRhZn", "space_group": "Cmcm", "property": "plasma frequency and Fermi velocity", "method": {"name": "r²SCAN", "program": "The DFT code and BoltzTraP2 26.3.1", "known_error": "In our tests on 28 metals, its plasma frequencies missed the measured ones by 13% in the median and were mostly too high, most of all in the magnets Fe and FeSn, at 1.7 and 2.6 times the measured."}, "notes": ["BoltzTraP2 interpolated the bands from 5769 irreducible k-points. The sums over the Fermi surface are at 300 K, without spin–orbit coupling. The plasma frequency is Drude's, unscreened. All electrons are taken to have one mean free path λ, which isn't calculated. Correlations that make electrons heavier are left out."], "caution": "The crystal's structure or ground state is in some doubt; see the notes after the results.", "values": {"plasma_frequency_eV": 4.14, "rms_fermi_velocity_1e5_m_per_s": 4.95, "resistivity_times_mean_free_path_1e-16_ohm_m2": 15.3, "lowest_plasma_frequency_eV": 3.31, "highest_plasma_frequency_eV": 4.61, "resistivity_times_mean_free_path_along_best_axis_1e-16_ohm_m2": 12.8, "resistivity_times_mean_free_path_along_worst_axis_1e-16_ohm_m2": 23.5}, "structure": {"cell": {"a": 4.119, "b": 9.812, "c": 5.568}, "sites": [["Y", "4c", 0, 0.2912, 0.25], ["Rh", "4c", 0, 0.5848, 0.25], ["Zn", "4a", 0, 0, 0]], "relaxed_in": "r²SCAN", "starting_structure": "a calculated one from the Alexandria database"}, "ground_state": {"method": "r²SCAN", "program": "dft", "energy_above_hull_meV_per_atom": 16, "magnetic_order": "none"}, "notes_on_the_results": {"notes": ["The plasma frequency is 4.61 eV along a, 4.38 along c and 3.31 along b, with a root mean square of 4.14. On their own k-mesh, these sums have 0.50 states per eV and atom at the Fermi level.", "The resistivity times λ is 12.8 × 10⁻¹⁶ Ω m² along c, 13.2 along a and 23.5 along b, with a harmonic mean of 15.3.", "The remaining notes are on the crystal's structure and ground state.", "The crystal lies 16 meV per atom above another structure of this formula, one from the Materials Project in space group Pnma."]}, "run_times": {"this_property": ["r²SCAN single point with band energies (6 atoms, 384 k-points, bands at 120 k-points): 21 s on 4 vCPUs (AMD EPYC).", "r²SCAN single point with band energies, 10 runs (6 atoms, 384 k-points): from 9 s (bands at 308 k-points) to 23 s (bands at 1,923 k-points) on 16 vCPUs (AMD EPYC), summing to 2.2 min.", "BoltzTraP2, band interpolation and Boltzmann transport, 4 runs (6 atoms, 5 bands): from 5 s (120 irreducible k-points) to 26 s (2,100 irreducible k-points) on 4 vCPUs (AMD EPYC), summing to 44 s.", "BoltzTraP2, band interpolation and Boltzmann transport (6 atoms, 5 bands, 5,769 irreducible k-points): 2.3 min on 32 vCPUs (AMD EPYC).", "Together these used 1.9 vCPU-hours."]}}